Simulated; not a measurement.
{"formula": "Fe2CoGaC", "space_group": "C2/m", "property": "magnetic ground state among collinear orders", "method": {"name": "r²SCAN", "program": "dft", "known_error": "On metals of V to Ni other than oxides and halides in our tests, it told rightly whether a magnet has a net moment or is an antiferromagnet in 82 of 96, made strong magnets' net moments 14% too large on average, and gave moments to 13 of 22 that have no magnetic order. Its competing phases and elements may have used any of our builds. Put on one zero, their energies agreed within 0.13 meV per atom in nine of ten, but about one magnetic run in fifty ended in another state."}, "notes": ["The moments are spins alone, and a site's is that within a sphere whose radius is about 0.4 of its atom's shortest bond.", "r²SCAN puts the magnetic metals Cr, Fe and Co too low in energy beside many of their compounds, so one that has been made can seem unstable, most of all where that element is among its competing phases.", "Plain r²SCAN's moments in the antiferromagnetic metals that we tested were about right where the measured ones are large, but 1 to 2 μB too high where those are about 2 μB or less. Plain r²SCAN also gives moments, small or large, to many metals that have no magnetic order."], "caution": "Some of these results are doubtful; see the notes after them.", "structure": {"cell": {"a": 5.564, "b": 5.226, "c": 3.78, "beta": 91.55}, "sites": [["Fe", "4e", 0.25, 0.25, 0], ["Co", "2c", 0, 0, 0.5], ["Ga", "2d", 0, 0.5, 0.5], ["C", "2a", 0, 0, 0]], "relaxed_in": "r²SCAN", "starting_structure": "a calculated one from the Alexandria database"}, "values": {"magnetic_order": "antiferromagnetic", "kind_of_order_is_decided_in_this_method": true, "net_moment_μB_per_formula_unit": 0.0, "site_moments_μB": {"Fe": [2.26, -2.26], "Co": [1.04, -1.04]}, "list_of_orders": [{"order": "the ground state's order (spins opposed in half of the Fe–Fe pairs at 2.67 Å and half of the Co–Fe pairs at 2.68 Å)", "energy_meV_per_magnetic_atom": -9.8}, {"order": "parallel spins", "energy_meV_per_magnetic_atom": 0}, {"order": "spins opposed in half of the Fe–Fe pairs at 2.67 Å (no moment on Co)", "energy_meV_per_magnetic_atom": 10.7}, {"order": "spins opposed in all of the Fe–Fe pairs at 2.67 Å and half of the Co–Fe pairs at 2.68 Å (1.3 μB on Co)", "energy_meV_per_magnetic_atom": 59}]}, "ground_state": {"method": "r²SCAN", "program": "dft", "energy_above_hull_meV_per_atom": 202}, "notes_on_the_results": {"notes": ["By their coarse meshes of k-points, the list's energies can be several meV off.", "The crystal's relaxation began in space group P4/mmm with 5 atoms in the primitive cell, and didn't keep that symmetry.", "Spins are parallel out to 2.66 Å, and opposed in all of the Co–Fe pairs at 2.71 Å and in all of the Fe–Fe pairs at 2.78 Å.", "This is the lowest state found from 15 collinear starts. The list's distances and energies, per Fe or Co atom, are from rougher runs with fewer k-points, on the structure relaxed from parallel spins. With the two compared states relaxed and with the full k-points, this state lies 32 meV per Fe or Co atom below parallel spins. The list leaves out further states, from +14.8 up.", "This order ends lower than in the list, after a relaxation that strains the crystal by up to 4.3%."]}}